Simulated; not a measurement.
{"formula": "BaAg2MgV2O8", "space_group": "P-3", "property": "surface energy and band edges", "of": {"face": "(1 0 -1 0)", "termination": "O (out of AgVO2), with AgVO (out of AgVO2) at 1.59 Å and O at 2.02 Å beneath it as cut"}, "method": {"name": "r²SCAN on a slab, with HSE06 for the band edges that are marked so", "program": "dft", "known_error": "In our tests on ten faces, ionisation energies were on average 0.4 eV off in HSE06 and 0.8 in r²SCAN, and up to 1.1 and 1.7 too low (MgO), and seven faces' affinities 0.3 and 0.4 eV off on average, and up to 0.9 and 1.2; the surface energy is untested."}, "notes": ["The band edges are the crystal's own, and leave out the face's states in the gap.", "The cut isn't flat, but goes round some atoms.", "The slab is bare and stoichiometric. A learned potential (PET-OMat) chose its cut and starting positions, from which r²SCAN relaxed it, with its middle held. A reconstruction may have been missed.", "The remaining notes are on the crystal's structure and ground state.", "r²SCAN puts Cu's and Ag's filled d levels too high, so such a compound's gap is typically 0.8 to 1.5 eV too narrow, and can close."], "caution": "Some of these results are doubtful; see the notes after them.", "values": {"surface_energy_J_per_m2": 0.77, "ionisation_energy_eV": 7.01, "electron_affinity_eV": 3.75, "ionisation_energy_hse06_eV": 7.83, "electron_affinity_hse06_eV": 3.4, "gap_at_face_eV": 3.05, "filled_surface_states_above_valence_top_eV": 0.21, "tensile_surface_stress_averaged_over_directions_N_per_m": 1.7, "outer_atoms_move_out_from_slab_middle_A": {"O": -0.6}}, "structure": {"cell": {"a": 5.509, "c": 7.215}, "sites": [["Ag", "2d", "1/3", "2/3", 0.3175], ["Ba", "1a", 0, 0, 0], ["Mg", "1b", 0, 0, 0.5], ["V", "2d", "1/3", "2/3", 0.7489], ["O", "2d", "1/3", "2/3", 0.9815], ["O", "6g", 0.0897, 0.3331, 0.6757]], "relaxed_in": "r²SCAN", "starting_structure": "a calculated one from the Materials Cloud three-dimensional crystals database, as copied in the data set Massive Atomic Diversity", "slab": {"atoms": 70, "thickness_A": 23.9, "surface_cell": {"a": 5.51, "b": 7.21, "gamma": 90.0}}}, "ground_state": {"method": "r²SCAN", "program": "dft", "energy_above_hull_meV_per_atom": 0, "magnetic_order": "none"}, "notes_on_the_results": {"notes": ["Relaxing moves O atoms by up to 1.2 Å, so the values are of a face that has rearranged, and may no longer end as it was cut.", "The surface stress isn't converged with thickness: a thinner slab gives 1.3 N/m.", "The cut breaks 10.1 Ag–O (2.33 Å), 10.1 Ba–O (2.86 to 3.18 Å) and 5.0 Mg–O (2.08 Å) bonds per nm², for the two new faces together.", "Another cut of this face gives 0.87 J/m²."]}, "run_times": {"this_property": ["The learned potential PET-OMat, first guess at the structure, which DFT may not use (14 atoms): 10 s on 4 vCPUs (AMD EPYC).", "The learned potential PET-OMat, screening and relaxations of candidate slabs, 3 runs (at most 128 atoms): from 1.9 min (1 face) to 11 min (13 faces) on 16 vCPUs (AMD EPYC), summing to 20 min.", "r²SCAN relaxation in a fixed cell, 8 runs (cell with vacuum): from 26 s (42 atoms, 9 k-points, 7 steps) to 72 s (84 atoms, 6 k-points, 8 steps) on 16 vCPUs, summing to 5.7 min.", "r²SCAN single point, 13 runs: from 7 s (28 atoms, 48 k-points) to 40 s (84 atoms, 12 k-points, cell with vacuum) on 16 vCPUs, summing to 4.8 min.", "r²SCAN single point, 2 runs (14 atoms): 9 s (81 k-points) and 11 s (72 k-points) on 4 vCPUs.", "r²SCAN single point with band energies, 4 runs (cell with vacuum): from 50 s to 72 s (both of those: 70 atoms, 12 k-points, bands at 29 k-points) on 16 vCPUs, summing to 4.2 min.", "r²SCAN single point with band energies, 2 runs (14 atoms, bands at 1 k-point): 4 s (24 k-points) and 4 s (36 k-points) on 4 vCPUs (AMD EPYC).", "HSE06 single point with band energies (14 atoms, 24 k-points, bands at 2 k-points): 15 s on 16 vCPUs (AMD EPYC).", "HSE06 single point, 4 runs (cell with vacuum): from 54 s (42 atoms, 6 k-points) to 1.8 min (56 atoms, 4 k-points) on 16 vCPUs, summing to 5.5 min.", "Together these used 11 vCPU-hours.", "These runs were for 4 cuts of its faces together."]}}